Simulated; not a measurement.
{"material": "amorphous La₂O₃", "defect": "Cu in place of La", "method": "These results are calculated by density functional theory, in the hybrid HSE06 unless a key names another functional. The film is modelled by 6 periodic cells, with no surface, which were chosen from 9 for a low energy and a wide gap. First the learned potential PET-MAD-S 1.6 quenched them from the melt at about 400 K/ps, with springs to keep hot anions from pairing. r²SCAN then aged each by keeping whichever of over 100 local disturbances lowered it, and r²SCAN+rVV10 relaxed it to zero stress. Plain r²SCAN then relaxed its atoms once more. Each site is a random La atom of a cell. The film only relaxes about the defect, and isn't melted or annealed with it, so an impurity that was there during growth may be bonded otherwise. Our plane-wave PAW DFT code relaxed each charge at fixed volume and spin, first in r²SCAN (500 eV) from distorted starts and from the neighbouring charges' structures, and then in HSE06 (450 eV) from the best of those, and at some sites also from the bond that two holes make in the cell with nothing added, at Γ. Spin–orbit coupling and zero-point motion are left out. Charged cells have Kumagai and Oba's correction, and vertical levels that of Gake et al., both in our own code, with the film's dielectric constants from perturbation theory in r²SCAN, at Γ in one to three of its cells. A carrier that is trapped away from the defect gets a point charge of its own, even in a neutral cell. Where such a neutral has one pair and no spin, the defect's point charge is shifted by the dipole of the ions' moves. With a distant carrier the correction is rough, and can be off by more than the error stated below.", "known_error": "In our tests, mostly on vacancies, H and main-group guests in oxides and nitrides, a site's thermodynamic level in HSE06 moved by 0.05 eV in VASP at the same structures (root mean square), by 0.2 in a cell four times as large, and by 0.2 with 60% more starts, which moved a mean of six sites by 0.1. Most hardly moved, and a few by 1 eV or more. Those starts moved HSE06's vertical levels by 0.4 eV, and formation energies in both HSE06 and r²SCAN by 0.2, apart from two sites in Si₃N₄. Where we compared them, HSE06's gaps of such cells lay from about 1.5 eV under measured ones (SiO₂ and AlN) to about 1 over (Nb₂O₅), so whether a level near an edge is in a real film's gap isn't settled.", "check_against_measurements": "In HSE06, eleven vertical levels in amorphous oxides were 0.9 eV from measured absorption, photoemission and detrapping energies (root mean square), which misses our bar of 0.6, though an absorption also has the attraction that these leave out. The error in a change was 1.2 eV, against 2.1 for predicting none. HSE06's thermodynamic levels in two silicate glasses failed against redox potentials in melts: under 80% of pairs were in order, and changes were worse than predicting none. A melt compensates each charge and these cells don't, and the errors follow the defect's charge, by about 1 eV for each unit.", "definitions": "A level is the Fermi level at which two relaxed charges are equal in energy, whatever barrier lies between them. A vertical level keeps the atoms of its first charge, and has no attraction between electron and hole. Each method's edges are its own highest filled and lowest empty levels of the same cell with nothing added. They can be tail states, and they and the film's own traps can lie on the miscoordinated atoms that a fast quench leaves. U is the level at which a charge gains an electron less that at which it loses one. It is given only at sites where every carrier is on or beside the defect, and the spin on the Cu changes in both steps with no bond between anions made or broken, so its mean needn't be the difference of the mean levels. A carrier counts as spread if under about half of it lies in a sphere of 15 atoms' volume. So small a cell can't hold a shallow, hydrogen-like state. A state with no unpaired electron is spin-restricted. Some vertical levels' final states were also tried with two unpaired electrons, of parallel or opposed spins, and the lowest that is on or beside the defect counts. Each method has its own state of each charge, which is the lowest that it found before any correction, except that one with a spread carrier has to be 0.7 eV lower to count, and one with a carrier trapped elsewhere 0.5 eV. Charges that weren't tried can be lower, as the film itself can trap further carriers. A bond is any contact within 0.45 Å of the covalent radii's sum that no third atom bridges at over 80°. But two cations, or two anions, that have two N or O neighbours in common count as bonded only if they share a filled orbital near the gap. Formation energies have the Fermi level at the method's own valence edge, and exchange atoms with fcc Cu and double hcp La. They leave out what the glass itself gained, where undoing the defect shows a gain. If the Cu held all the change, its formal valence would be the charge plus 3.", "charges_tried": ["+1", "0", "−1", "−2"], "sites": 4, "further_sites_left_out_as_their_cells_began_to_crystallise_in_the_search": ["site 4 of 6", "site 6 of 6"], "levels": [{"charges": "+1/0", "above_valence_edge_in_hse06_ev": null, "below_conduction_edge_in_hse06_ev": null, "above_valence_edge_by_site_in_hse06_ev": [1.93, null, 1.46, null], "above_valence_edge_in_r2scan_ev": null, "notes_on_hse06": ["At 2 of the 4 sites a carrier lies mainly on the film's atoms beyond the defect's first neighbours at charge +1, in a trap that the film has anyway or that the defect made.", "At 2 of the 4 sites there is no value, as at charge +1 and 0 two holes may do better in the bond that they make in the cell with nothing added, which the search didn't settle."]}, {"charges": "0/−1", "above_valence_edge_in_hse06_ev": null, "below_conduction_edge_in_hse06_ev": null, "above_valence_edge_by_site_in_hse06_ev": [0.87, null, 0.9, null], "above_valence_edge_in_r2scan_ev": null, "notes_on_hse06": ["At 2 of the 4 sites there is no value, as at charge 0 two holes may do better in the bond that they make in the cell with nothing added, which the search didn't settle."]}, {"charges": "−1/−2", "above_valence_edge_in_hse06_ev": {"mean": 2.19, "standard_deviation": 0.15, "sites": 4}, "below_conduction_edge_in_hse06_ev": {"mean": 2.59, "standard_deviation": 0.26, "sites": 4}, "above_valence_edge_by_site_in_hse06_ev": [2.01, 2.15, 2.26, 2.35], "above_valence_edge_in_r2scan_ev": {"mean": 1.46, "standard_deviation": 0.16, "sites": 4}}, {"charges": "+1/−1", "above_valence_edge_in_hse06_ev": null, "below_conduction_edge_in_hse06_ev": null, "above_valence_edge_by_site_in_hse06_ev": [1.4, null, 1.18, null], "above_valence_edge_in_r2scan_ev": null, "notes_on_hse06": ["At 2 of the 4 sites a carrier lies mainly on the film's atoms beyond the defect's first neighbours at charge +1, in a trap that the film has anyway or that the defect made.", "At 2 of the 4 sites there is no value, as at charge +1 two holes may do better in the bond that they make in the cell with nothing added, which the search didn't settle."]}], "vertical_levels": [{"from_charge": "0", "to_charge": "−1", "above_valence_edge_in_hse06_ev": null, "below_conduction_edge_in_hse06_ev": null, "above_valence_edge_by_site_in_hse06_ev": [2.15, null, 2.83, null], "notes_on_hse06": ["At 2 of the 4 sites there is no value, as a carrier lay away from the defect, the orbital nearest the gap wasn't the defect's, the changed state wasn't found on it, a calculation failed, or a relaxed state is in doubt. Any mean leaves such sites out."]}, {"from_charge": "−1", "to_charge": "0", "above_valence_edge_in_hse06_ev": {"mean": -0.11, "sites": 1}, "below_conduction_edge_in_hse06_ev": {"mean": 5.03, "sites": 1}, "above_valence_edge_by_site_in_hse06_ev": [-0.11, null, null, null], "notes_on_hse06": ["At 1 of the 4 sites it lies within the valence band.", "At 3 of the 4 sites there is no value, as a carrier lay away from the defect, the orbital nearest the gap wasn't the defect's, the changed state wasn't found on it, a calculation failed, or a relaxed state is in doubt. Any mean leaves such sites out."]}, {"from_charge": "−1", "to_charge": "−2", "above_valence_edge_in_hse06_ev": {"mean": 3.77, "standard_deviation": 0.26, "sites": 4}, "below_conduction_edge_in_hse06_ev": {"mean": 1.01, "standard_deviation": 0.15, "sites": 4}, "above_valence_edge_by_site_in_hse06_ev": [4.13, 3.81, 3.59, 3.55]}, {"from_charge": "−2", "to_charge": "−1", "above_valence_edge_in_hse06_ev": {"mean": 0.44, "standard_deviation": 0.36, "sites": 4}, "below_conduction_edge_in_hse06_ev": {"mean": 4.33, "standard_deviation": 0.46, "sites": 4}, "above_valence_edge_by_site_in_hse06_ev": [0.07, 0.32, 0.47, 0.93]}], "u_by_charge_in_hse06_ev": {"−1": null}, "states_in_hse06": [{"charge": "+1", "sites_by_where_its_carriers_lie": null, "sites_where_it_is_the_lowest_of_the_charges_tried_somewhere_in_the_gap": 2, "sites_where_the_lowest_charge_is_unknown_as_one_has_no_energy": 2, "sites_by_unpaired_electrons": null, "sites_by_element_with_most_spin": null, "sites_with_a_new_bond_between_anions": null, "spin_on_the_added_Cu_where_the_state_has_unpaired_electrons": null, "bonds_of_the_added_Cu": null, "formation_energy_in_r2scan_ev": null}, {"charge": "0", "sites_by_where_its_carriers_lie": null, "sites_where_it_is_the_lowest_of_the_charges_tried_somewhere_in_the_gap": 0, "sites_where_the_lowest_charge_is_unknown_as_one_has_no_energy": 2, "sites_by_unpaired_electrons": null, "sites_by_element_with_most_spin": null, "sites_with_a_new_bond_between_anions": null, "bonds_of_the_added_Cu": null, "formation_energy_in_r2scan_ev": null}, {"charge": "−1", "sites_by_where_its_carriers_lie": {"on or beside the defect": 4}, "sites_where_it_is_the_lowest_of_the_charges_tried_somewhere_in_the_gap": 2, "sites_where_the_lowest_charge_is_unknown_as_one_has_no_energy": 2, "sites_by_unpaired_electrons": {"1": 4}, "sites_by_element_with_most_spin": {"Cu": 4}, "spin_on_the_added_Cu_where_the_state_has_unpaired_electrons": {"mean": 0.69, "standard_deviation": 0.02, "sites": 4}, "bonds_of_the_added_Cu": {"O": {"mean_number": 3.5, "mean_length_angstrom": 1.94}}, "formation_energy_in_r2scan_ev": {"mean": 8.29, "standard_deviation": 0.57, "sites": 4}}, {"charge": "−2", "sites_by_where_its_carriers_lie": {"on or beside the defect": 4}, "sites_where_it_is_the_lowest_of_the_charges_tried_somewhere_in_the_gap": 2, "sites_where_the_lowest_charge_is_unknown_as_one_has_no_energy": 2, "sites_by_unpaired_electrons": {"0": 4}, "bonds_of_the_added_Cu": {"O": {"mean_number": 2.0, "mean_length_angstrom": 1.84}, "La": {"mean_number": 0.5, "mean_length_angstrom": 3.28}}, "formation_energy_in_r2scan_ev": {"mean": 9.75, "standard_deviation": 0.61, "sites": 4}}], "film": {"cells": 6, "atoms_in_a_cell": {"La": 42, "O": 63}, "atoms_of_all_its_cells_by_number_of_bonds_in_r2scan": {"La": {"5": 21, "6": 139, "7": 86, "8": 6}, "O": {"3": 15, "4": 277, "5": 82, "6": 4}}, "density_in_r2scan_rvv10_g_per_cm3": 6.2, "static_dielectric_constant_in_r2scan": 27.33, "electronic_dielectric_constant_in_r2scan": 4.31, "gap_in_hse06_ev": 4.76, "gap_in_r2scan_ev": 3.74, "cells_found_to_trap_one_hole_stably_with_nothing_added_in_hse06": "6 of 6", "level_of_that_hole_above_valence_edge_in_hse06_ev": {"mean": 0.87, "standard_deviation": 0.08, "sites": 6}, "cells_found_to_trap_one_electron_stably_with_nothing_added_in_hse06": "6 of 6", "level_of_that_electron_above_valence_edge_in_hse06_ev": {"mean": 4.09, "standard_deviation": 0.18, "sites": 6}}, "run_times": ["a batch of r²SCAN relaxations in our DFT code, 192 runs (105 atoms): 15 to 1,165 s each on 16 vCPUs (AMD EPYC, Intel Xeon).", "a batch of HSE06 relaxations in our DFT code, 56 runs (105 atoms): 49 to 3,918 s each on 16 vCPUs (AMD EPYC, Intel Xeon).", "a batch of HSE06 single points in our DFT code, 6 runs (105 atoms): 324 to 449 s each on 16 vCPUs (AMD EPYC).", "a further HSE06 relaxation in our DFT code, 5 runs (105 atoms): 194 to 1,007 s each on 16 vCPUs (Intel Xeon).", "a further HSE06 relaxation in our DFT code, 8 runs (105 atoms): 194 to 1,909 s each on 8 vCPUs (Intel Xeon).", "a further r²SCAN relaxation in our DFT code, 3 runs (105 atoms): 50 to 132 s each on 16 vCPUs (Intel Xeon).", "a further r²SCAN relaxation in our DFT code, 4 runs (105 atoms): 74 to 162 s each on 8 vCPUs (Intel Xeon).", "a further HSE06 single point in our DFT code, 2 runs (105 atoms): 490 to 502 s each on 8 vCPUs (Intel Xeon).", "a further r²SCAN relaxation in our DFT code, 2 runs (105 atoms): 98 to 273 s each on 5 vCPUs (Intel Xeon).", "a further r²SCAN relaxation in our DFT code (105 atoms): 275 s on 6 vCPUs (Intel Xeon)."]}